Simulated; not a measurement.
{"formula": "V3W3B8", "space_group": "Pmm2", "property": "magnetic moments under pressure", "method": {"name": "r²SCAN, from cells of slightly less and more volume with the shape and atoms relaxed, at 0 K", "program": "dft", "known_error": "In our tests of r²SCAN on three strongly magnetic metals, the net moment's fall with pressure was within 12% of the measured one in two of them, but three times too small in YFe₂, and in 29 crystals whose d ln m/d ln V was 1 or more, another meta-GGA found no magnetic order in half, and typically differed by a factor of two in the rest."}, "notes": ["The values leave out spin–orbit coupling."], "caution": "The crystal's structure or ground state is in some doubt; see the notes after the results.", "values": {"log_moment_slope_with_log_volume": null, "hydrostatic_bulk_modulus_GPa": 319}, "structure": {"cell": {"a": 3.032, "b": 3.098, "c": 13.535}, "sites": [["V", "1a", 0, 0, 0], ["V", "1b", 0, 0.5, 0.3127], ["V", "1c", 0.5, 0, 0.8184], ["W", "1a", 0, 0, 0.6319], ["W", "1d", 0.5, 0.5, 0.1245], ["W", "1d", 0.5, 0.5, 0.5002], ["B", "1a", 0, 0, 0.1787], ["B", "1a", 0, 0, 0.445], ["B", "1b", 0, 0.5, 0.7564], ["B", "1b", 0, 0.5, 0.8831], ["B", "1c", 0.5, 0, 0.2491], ["B", "1c", 0.5, 0, 0.3756], ["B", "1d", 0.5, 0.5, 0.687], ["B", "1d", 0.5, 0.5, 0.951]], "relaxed_in": "r²SCAN", "starting_structure": "a calculated one, made by putting other elements into a structure from the Materials Project or the Crystallography Open Database and relaxing it with the learned potential PET-OMat"}, "ground_state": {"method": "r²SCAN", "program": "dft", "energy_above_hull_meV_per_atom": 22, "magnetic_order": "antiferromagnetic", "kind_of_order_is_decided_in_this_method": false}, "notes_on_the_results": {"notes": ["With 2% less and more volume (steps of 0.02 in ln V), and the shape and atoms relaxed, in the same magnetic order, the pressure changes by +6.64 and −6.11 GPa, which is a bulk modulus of 319 GPa. Each 1% of volume changes a by 0.32%, b by 0.39% and c by 0.29%.", "The moments are too weak for a slope, at 0.035 μB per atom. From the squeezed cell to the stretched one, the integral of the spin density's size is 0.024, 0.035 and 0.045 μB per atom.", "The remaining notes are on the crystal's structure and ground state.", "The magnetic order is undecided, since the lowest states are too close to rank with confidence. Only some starts reach its moments, and DFT often gives such a metal moments that the real one lacks, so this one's may not be real."]}, "run_times": {"this_property": ["r²SCAN relaxation in a fixed cell, 7 runs (28 atoms, 384 k-points, spin-polarised): from 85 s (1 step) to 6.9 min (3 steps) on 16 vCPUs, summing to 19 min."]}}